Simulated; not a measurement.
{"property": "migration barrier of a dopant or an impurity", "host": "InP", "host_structure": "zinc-blende", "guest": "Fe", "defect": "interstitial Fe", "charge": 2, "unpaired_electrons": 4, "choice_of_charge": "A rough first look in r²SCAN tried the charges +3, +2, +1 and 0. This one was taken as the lowest of those over part of the gap. It needn't be the stable one at a given Fermi level.", "definition": "The highest point of the lowest path that was found on which the guest can travel without end in at least one direction, counted from the defect's lowest form (a form is a relaxed local minimum), at a fixed charge and spin. As for diffusion in equilibrium, the path needn't pass through that form, though a guest that starts there has to get out of it first. The guest may take a host atom's site while that atom stays beside it (within 3.3 Å for the lowest form, unless the path has a lower one, and about 4.7 Å on the way, or 0.3 Å more in the larger cell). It leaves out the energy to form the defect, and any trapping at others.", "method": "Plane-wave PAW DFT in our DFT code, on the host's r²SCAN lattice, with the supercell fixed and all atoms free. Forms were relaxed from many starts and joined by climbing-image elastic bands, in r²SCAN at 420 eV, in 64 sites with 2×2×2 k-points. The search then went on from its low forms and hops in 216 sites with one mean-value k-point. In all it took 77 relaxations and 41 bands in r²SCAN. r²SCAN's barrier is from single points on the deciding structures, at 520 eV with 2×2×2 k-points. HSE06's adds to each of those the change from r²SCAN to HSE06 in the 64-site cell, where both relaxed the forms and the bands. HSE06 had no search of its own. The number of unpaired electrons was held, and a path on which it changes could be lower. A charged cell has a uniform background, and no correction, which would nearly cancel in a barrier. There is no zero-point, thermal, spin–orbit or added dispersion term.", "known_errors": "Against measured barriers of interstitials, r²SCAN missed 13 in covalent semiconductors, mostly silicon, by 0.11 eV on average (at worst 0.75 too low); 5 of H, Li and He in TiO₂, SnO₂ and In₂O₃ by 0.42 eV on average (at worst 1.15 too low); and 10 loosely measured ones, most in nitrides, by 0.43 eV on average (at worst 1.15 too low). HSE06 did about as well. None was of a halogen or in HfO₂, ZrO₂ or Al₂O₃, and a measured barrier can include trapping or be along a harder direction. The search can miss a lower form or path. A second one, with other random starts and twice the effort, moved 3 of 97 barriers by over 0.1 eV. VASP, on the same structures, came within 0.02 eV of 18 r²SCAN barriers of closed-shell defects in hosts with a gap, on average, and 0.11 at worst.", "migration_barrier_eV": {"r2SCAN": 0.91, "HSE06": null}, "r2SCAN_barrier_is_for_travel": "in all three dimensions", "why_null": {"HSE06": "The runs for its lowest form or its highest saddle gave no result."}, "directions": {"about": "These are r²SCAN's as relaxed, and those by extent count from form A. Directions and planes are in the conventional cell, and stand for their equivalents, which together may span more dimensions than one path does. All but the lowest had a lighter search, and so are upper bounds.", "r2SCAN_barriers_by_extent_of_travel_eV": {"in all three dimensions": 0.93}}, "path": {"about": "Structures and energies here are r²SCAN's as relaxed, before the final single points, and energies count from form A. A letter stands for all of a form's copies by symmetry, and a hop may be taken either way. Up to five of the lowest forms are listed, with those on the path. Other atoms than those named may lie well off their sites.", "forms": {"A": {"r2SCAN_energy_eV": 0.0, "is": "Fe between the sites. Nearest to the guest are 3 P at 2.41 Å, 1 P at 2.73 Å and 3 In at 2.98 Å."}, "B": {"r2SCAN_energy_eV": 0.91, "is": "Fe between the sites. Nearest to the guest are 3 P at 2.42 to 2.45 Å, 1 In at 2.46 Å and 1 In at 3.01 Å."}}, "hops": [{"hop": 1, "between": ["A", "A"], "largest_moves": "Fe by 4.2 Å", "r2SCAN_energies_along_it_eV": [0.03, 0.04, 0.18, 0.63, 0.83, 0.93, 0.81, 0.62, 0.16, 0.01, 0.03], "is_the_highest": true, "its_moments_or_occupations_change_on_the_way": true}], "a_sequence_of_hops_that_repeats": [1], "at_the_highest_saddle": "Nearest to the guest are 1 P at 2.37 Å, 2 In at 2.67 Å and 4 P at 2.91 Å."}, "other_spins_with_energies_over_this_lowest_form": [{"unpaired_electrons": 2, "lowest_form_eV": {"r2SCAN_in_the_smaller_cell": 0.73}, "top_of_its_path_eV": {"r2SCAN_in_the_smaller_cell": 1.4}}], "r2SCAN_as_relaxed_by_sites_in_the_supercell_eV": {"64": 0.9, "216": 0.94, "64, for the larger cell's form and saddle": 0.9}, "structures": {"about": "The cells are the host's r²SCAN ones. The atoms are those within 4.5 Å of the guest, in Å from it, as r²SCAN relaxed them. The saddle needn't lie beside the lowest form.", "space_group": "F-43m (216)", "conventional_cell_ang": [[5.907, 0.0, 0.0], [0.0, 5.907, 0.0], [0.0, 0.0, 5.907]], "supercell_ang": [[0.0, -17.722, 0.0], [-17.722, 0.0, 0.0], [0.0, 0.0, -17.722]], "lowest_form": ["Fe 0.00 0.00 0.00", "P -1.58 -1.29 1.29", "P 1.29 -1.29 -1.58", "P 1.29 1.58 1.29", "P -1.58 1.58 -1.58", "In -0.12 0.12 2.97", "In 2.98 0.13 -0.12", "In -0.12 -2.98 -0.13", "In -3.21 0.15 -0.15", "In -0.15 0.15 -3.21", "In -0.15 3.21 -0.15"], "highest_saddle": ["Fe 0.00 0.00 0.00", "P 0.00 2.37 0.00", "In 1.72 1.11 -1.72", "In -1.72 1.11 1.72", "P 2.87 -0.45 0.00", "P -0.01 -0.45 2.87", "P 0.00 -0.45 -2.88", "P -2.88 -0.45 0.00", "In -1.52 -2.06 -1.52", "In 1.52 -2.07 1.52", "P 0.00 -3.45 0.00", "In -1.50 3.94 -1.50", "In 1.50 3.94 1.50"]}, "warnings_in_any_run_including_those_set_aside": {"cutoff_below_recommended": "The cutoff of 420 eV is below the recommended 500 eV.", "changed_orbitals": "An atom's p, d or f electrons moved to other orbitals or atoms between two SCF runs.", "neb_electronic_states": "The barrier may be based on energies from two different electronic states.", "barrier_in_doubt": "The path is highest at an end point, so it has no barrier, to the accuracy of force_tolerance.", "neb_end_point": "The last end point has a residual force of 0.267 eV/Å, so the barrier from this end point is underestimated."}, "run_times": ["a first look at one charge, with several r²SCAN relaxations side by side, in our DFT code (65 atoms): 2,925 s on 16 vCPUs (AMD EPYC).", "a stretch of the search, which is many r²SCAN relaxations and elastic bands, in our DFT code, 15 runs (65 atoms): 4,430 to 10,738 s each on 16 vCPUs (AMD EPYC, Intel Xeon).", "r²SCAN single point, in our DFT code, 8 runs (65 atoms): 39 to 202 s each on 16 vCPUs (AMD EPYC, Intel Xeon).", "a stretch of the search, which is many r²SCAN relaxations and elastic bands, in our DFT code, 2 runs (217 atoms): 6,102 to 7,830 s each on 32 vCPUs (Intel Xeon).", "r²SCAN single point, at the higher cutoff and on the finer mesh, in our DFT code, 3 runs (217 atoms): 487 to 1,061 s each on 32 vCPUs (AMD EPYC).", "relaxations in r²SCAN and then in HSE06, in our DFT code (65 atoms): 1,050 s on 16 vCPUs (AMD EPYC).", "relaxations in r²SCAN and then in HSE06, in our DFT code (65 atoms): 999 s on 32 vCPUs (AMD EPYC).", "elastic bands in r²SCAN and then in HSE06, with their ends' relaxations, in our DFT code, 4 runs (65 atoms): 2,984 to 3,538 s each on 32 vCPUs (AMD EPYC, Intel Xeon)."]}